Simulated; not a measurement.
{"formula": "GaPO3S", "space_group": "P1", "property": "spin–orbit splittings at the band edges", "method": {"name": "r²SCAN with spin–orbit coupling", "program": "dft", "known_error": "In our tests on 11 semiconductors with no atom heavier than tellurium, r²SCAN's split-off energies were typically 5% under the measured ones (in Carrier and Wei, arXiv:cond-mat/0403409), while its gaps are usually too narrow, and its spin splittings have had only one test against measurement (Sakano et al., arXiv:1205.3005)."}, "notes": ["The bands, and so the gap, were made self-consistent with spin–orbit coupling, with no atom moved.", "Coordinates of k are in the reciprocal axes of the conventional cell.", "The remaining notes are on the crystal's structure and ground state.", "The gap in r²SCAN is typically 20 to 30% too narrow, by our tests."], "values": {"r²SCAN_gap_without_the_coupling_eV": 4.27, "r²SCAN_gap_with_the_coupling_eV": 4.27, "valence_top_at": "zone-boundary point k = (0.5, 0, −0.5)", "conduction_bottom_at": "Γ", "valence_spin_splitting_meV": 0, "valence_spin_splitting_coefficient_α_eV_Å": "under 0.05", "conduction_spin_splitting_meV": 0, "conduction_spin_splitting_coefficient_α_eV_Å": "under 0.05"}, "structure": {"cell": {"a": 4.85, "b": 5.02, "c": 5.343, "alpha": 113.94, "beta": 92.69, "gamma": 117.66}, "sites": [["Ga", "1a", 0, 0, 0], ["P", "1a", 0.7447, 0.4918, 0.2382], ["O", "1a", 0.4117, 0.2733, 0.2646], ["O", "1a", 0.7332, 0.7451, 0.1532], ["O", "1a", 0.8479, 0.2773, 0.0122], ["S", "1a", 0.1071, 0.7341, 0.6072]], "relaxed_in": "r²SCAN", "starting_structure": "a calculated one from the Open Quantum Materials Database"}, "ground_state": {"method": "r²SCAN", "program": "dft", "energy_above_hull_meV_per_atom": 57, "magnetic_order": "none"}, "notes_on_the_results": {"notes": ["Without the coupling, neither edge is a threefold level that lies clear of the other bands, so no split-off energy is given.", "Spins at the valence edge: the band's two branches lie within 1 meV of each other. Near the zone-boundary point k = (0.5, 0, −0.5) they have no splitting that is linear in k, or one with a coefficient under 0.05 eV Å. The fit gives about 0.025, which is too small to be resolved here.", "Spins at the conduction edge: the band's two branches lie within 1 meV of each other. Near Γ they have no splitting that is linear in k, or one with a coefficient under 0.05 eV Å. The fit gives about 0.022, which is too small to be resolved here."]}, "run_times": {"this_property": ["r²SCAN+SOC single point with band energies (6 atoms, 100 k-points, with a search for the band edges over many further k-points): 16 s on 16 vCPUs (AMD EPYC)."]}}